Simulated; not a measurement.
{"formula": "Fr2NaTlF6", "space_group": "Fm-3m", "property": "refractive index and optical absorption", "method": {"name": "r²SCAN by independent particles, moved to HSE06's gap, without excitons, local fields, phonons or spin–orbit coupling", "program": "dft", "known_error": "In our tests on 54 crystals with direct gaps over 1.2 eV, it missed the refractive index measured below the gap by 3% on average, while Abbe numbers were about a quarter too high, and absorption near the edge was often only half the measured."}, "notes": ["If p, d or f levels of Tl form a band edge, spin–orbit coupling mixes them, which can brighten a weak or forbidden transition, though not one that parity forbids.", "The onsets share the error of HSE06's gap. In our tests on ten halides of Tl or Pb, HSE06 without spin–orbit coupling missed the measured gap by 0.3 eV on average, either way.", "The remaining notes are on the crystal's structure and ground state.", "Nearly all the compounds of Fr from which the hull is built are copies of like elements' compounds, so a missing competing phase is likelier than usual.", "The gap of a halide in r²SCAN is typically 25 to 35% too narrow, by our tests.", "With spin–orbit coupling a gap in r²SCAN is usually too narrow, so it needn't be nearer the real one than the gap without."], "caution": "Some of these results are doubtful; see the notes after them.", "structure": {"cell": {"a": 9.101}, "sites": [["Fr", "8c", 0.25, 0.25, 0.25], ["Na", "4a", 0, 0, 0], ["Tl", "4b", 0.5, 0.5, 0.5], ["F", "24e", 0.2597, 0, 0]], "relaxed_in": "r²SCAN", "starting_structure": "a guess, made by putting other elements into another crystal's structure, with its cell estimated from like compounds, by learned potentials and a fit to DFT's volumes"}, "values": {"refractive_index_at_long_wavelengths": 1.59, "electronic_permittivity": 2.54, "refractive_index_at_589_nm": 1.61, "abbe_number": 57, "onset_of_direct_absorption_at_1_per_μm_eV": 5.68, "onset_above_band_gap_eV": 0.17, "onset_of_direct_absorption_at_10_per_μm_eV": 6.1, "direct_absorption_at_589_nm_per_μm": 0, "efficiency_of_an_ideal_solar_cell_0.5_μm_thick_by_direct_absorption_percent": 0.0}, "ground_state": {"method": "r²SCAN", "program": "dft", "energy_above_hull_meV_per_atom": 0, "magnetic_order": "none"}, "notes_on_the_results": {"notes": ["Every transition is moved up by 1.24 eV, which makes the least direct gap 5.51 eV, as in HSE06. That is also its band gap.", "The transition across r²SCAN's least direct gap, at Γ, is forbidden or nearly so: its Kane energy 2|p|²/m is under 0.01 eV. The first transition at that point whose mean Kane energy is 1 eV or more lies 0.17 eV higher.", "Up to 13 eV, the mean ε₂, smoothed by 0.1 eV, has 5 peaks, of which the lowest in energy and the most prominent are 1.2 at 6.5 eV, 2.4 at 8.1 eV, 1.9 at 10.5 eV and 2.6 at 11.7 eV.", "Spin–orbit coupling, which is left out, narrows the least direct gap by 0.50 eV, and may move the onsets by as much."]}, "run_times": {"this_property": ["HSE06 single point with band energies (10 atoms, 3×3×3 k-mesh, bands at 3 k-points): 7 s on 16 vCPUs (Intel Xeon).", "r²SCAN single point with independent-particle optics, 2 runs (10 atoms, 5×5×5 k-mesh): 5 s (1 k-point for the optics, 21 empty bands) and 23 s (38 empty bands, k·p interpolation between the k-points) on 4 vCPUs (AMD EPYC).", "Together these used 3.7 vCPU-minutes."]}}